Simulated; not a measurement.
{"formula": "Zr3MnRu2", "space_group": "P4/mmm", "property": "altermagnetism and spin splitting", "method": {"name": "r²SCAN", "program": "dft", "known_error": "Its classing of a given order agreed with a second analysis for all 137 antiferromagnets in our tests, so it is as sure as the calculated order and structure."}, "notes": ["The remaining notes are on the crystal's structure and ground state.", "r²SCAN can give a metal moments that are too large, or that the real one lacks, and can choose the wrong order."], "caution": "The crystal's structure or ground state is in some doubt; see the notes after the results.", "values": {"is_altermagnet": false, "largest_spin_moment_within_a_sphere_μB": 3.13}, "structure": {"cell": {"a": 3.261, "c": 9.892}, "sites": [["Zr", "1a", 0, 0, 0], ["Zr", "2g", 0, 0, 0.3284], ["Mn", "1d", 0.5, 0.5, 0.5], ["Ru", "2h", 0.5, 0.5, 0.1633]], "relaxed_in": "r²SCAN", "starting_structure": "a calculated one from the Alexandria database"}, "ground_state": {"method": "r²SCAN", "program": "dft", "energy_above_hull_meV_per_atom": 51, "magnetic_order": "antiferromagnetic"}, "notes_on_the_results": {"notes": ["In the calculated order, spins are parallel out to 9.78 Å, and opposed in all of the Mn–Mn pairs at 9.89 Å and in none at 10.31 Å. The real crystal's pattern can be another.", "It isn't an altermagnet, since a translation takes one spin's atoms to the other's, which makes the two spins' bands the same at every k-point. None of the orders that were searched is one.", "The remaining notes are on the crystal's structure and ground state.", "Against the structure on which the magnetic orders were first compared, the lowest one's relaxation strains the crystal by up to 2.2%."]}}